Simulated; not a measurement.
{"formula": "Y2Zn5Al3", "space_group": "P-4m2", "property": "orbital make-up of the electronic states", "method": {"name": "r²SCAN, with Löwdin's projections of the states", "program": "our DFT code", "known_error": "In our tests on 61 crystals, our DFT code and VASP agreed within 0.05 eV on a centre and 1 point on a share nine times in ten, but another choice of orbitals often changes a share by 10 to 60% of itself, and typically moves a centre by 0.1 eV, or by 0.3 for an early metal's d and 0.7 for a metal's p."}, "notes": ["Our DFT code projects the states on free atoms' orbitals, made orthogonal by Löwdin's method, and our own script averages over energy, so counts and shares are approximate.", "A shell's centre is the mean energy of the middle 80% of its filled states, over all its element's atoms, and its marks are the means around their 10% and 90% points. Its count includes its share of the bonds, so a formally empty shell has one too.", "In our tests against measurement (in arXiv:1505.05245 and arXiv:2007.11150), r²SCAN put the d states of Zn and Cd 1.6 to 3.2 eV too high.", "Energies are from the Fermi level, and states are counted down to −17 eV. A shell may have gaps between its marks, so its centre is a mean and needn't be a level. Weight in a distant band can pull a mark far out, and the centre too.", "Densities of states are of both spins, and are converged to about 5%, except beside narrow peaks and in dips. Those at the Fermi level are averaged over about 0.1 eV, so beside a steep edge they take in its tail.", "The rest of the states lies in shells that aren't named, such as most elements' outer s, or in no orbital, as between the atoms. Most metals' empty p shells aren't projected on, so their neighbours' counts and shares take in part of that weight.", "The d shell of Y is wide enough to take in part of the neighbours' states, so its weight in the filled states and at the Fermi level can be too high."], "values": {"filled_shells": {"Y 4d": {"electrons_per_atom": 2.5, "centre_eV": -1.99, "lower_mark_eV": -6.1, "upper_mark_eV": -0.3}, "Zn 3d": {"electrons_per_atom": 9.9, "centre_eV": -7.55, "lower_mark_eV": -8.0, "upper_mark_eV": -6.9}, "Al 3p": {"electrons_per_atom": 2.7, "centre_eV": -3.24, "lower_mark_eV": -7.3, "upper_mark_eV": -0.9}}, "states_at_the_fermi_level_per_eV_per_atom": 0.32, "mean_states_per_eV_per_atom_in_ranges_from_the_fermi_level": {"−1.5 to 0 eV": 0.44, "−0.3 to 0 eV": 0.35, "0 to 0.3 eV": 0.31, "0 to 1.5 eV": 0.27}, "shares_at_the_fermi_level_percent": {"Y 4d": 47, "Al 3p": 21, "Zn 3d": 2, "the rest": 31}, "states_at_the_fermi_level_per_eV_per_atom_of_its_element": {"Y 4d": 0.74, "Zn 3d": 0.01, "Al 3p": 0.22}}, "structure": {"cell": {"a": 4.156, "c": 10.585}, "sites": [["Y", "2g", 0, 0.5, 0.2444], ["Zn", "1a", 0, 0, 0], ["Zn", "1b", 0.5, 0.5, 0], ["Zn", "1c", 0.5, 0.5, 0.5], ["Zn", "2g", 0, 0.5, 0.8731], ["Al", "1d", 0, 0, 0.5], ["Al", "2g", 0, 0.5, 0.6465]], "relaxed_in": "r²SCAN", "starting_structure": "a calculated one from the Alexandria database"}, "ground_state": {"method": "r²SCAN", "program": "our DFT code", "energy_above_hull_meV_per_atom": 66, "magnetic_order": "none"}, "notes_on_the_results": {"notes": ["Within 1.5 eV of the Fermi level the density of states, per eV and atom and averaged over about 0.1 eV, is highest (0.54) at −1.15 eV. Within 1.5 eV of the Fermi level it is lowest (0.19) at +1.20 eV.", "The remaining notes are on the crystal's structure and ground state.", "Another structure of this formula, one from Alexandria in space group Ibam, lies 38 meV per atom below the crystal."]}, "run_times": {"this_property": ["Our DFT code, r²SCAN single point with density of states (10 atoms, 324 k-points, 1,792-point k-mesh for the density of states): 42 s on 16 vCPUs (Intel Xeon)."]}}